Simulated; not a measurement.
{"title": "Diffusion of Ni through MoP, by P vacancies", "series": ["Guests in MoP, on the P site", "Ni in conducting borides, oxides and phosphides, on a non-metal's site"], "method": "Plane-wave PAW DFT in our DFT code, in a neutral periodic cell of the ideal crystal, of fixed size, at 0 K, with no zero-point energy or spin–orbit coupling. The learned potential PET-OMat-S 1.0 proposed starting structures, and gives none of the values. r²SCAN relaxed them with quicker settings: a 2×2×2 k-mesh, a smearing of 0.2 eV, coarser grids, larger cores for a host's late metals, and plane waves that fade out around 390 eV. r²SCAN's energies are single points at those structures, on a 5×5×5 mesh (interpolated from a coarser one) with that cutoff at 510 eV and a search for lower electronic and magnetic states, and are extrapolated from a smearing of 0.1 eV to none. PBEsol, RPBE and optB86b-vdW gave single points on the coarse mesh, with spin only where r²SCAN has moments and with those structures stretched to each one's own lattice, and take r²SCAN's correction for the mesh.", "search": "The potential found 22 forms and tried 107 paths between them. r²SCAN then made 17 relaxations, screened the saddles that could matter by single points, and made 10 climbing-image elastic bands, from bent starts. No saddle's vibrations were calculated. The search allows one vacancy, within 5.8 Å of the guest, and at most one host atom on a wrong site, so it leaves out clusters of vacancies. This is diffusion through the perfect lattice, while in a real film grain boundaries are often much faster.", "definitions": "The migration barrier is the highest saddle of the lowest path found on which the guest can travel without end, over the defect's lowest form. The pair has to travel as a whole, so the vacancy must also get round the guest, or leave it and come back. A binding energy is positive where the two attract. The activation energies are the highest saddle over the lone guest on its site, with and without the cost of making the vacancy, and hold at low temperature while few guests are paired. But where a vacancy costs less than the binding energy, most guests on these sites are paired in equilibrium, so the one with equilibrium vacancies counts from the pair, and equals the migration barrier. Clusters aren't allowed for. A guest that prefers another sort of site has to pay that difference too. A removed host atom goes to a reservoir at either of two limits. Each is where the host meets that pure element (body-centred cubic Mo; black P) or, if that comes first, where the other element's vacancies cost nothing. Each method has its own limits, which are named as in r²SCAN. These are outer bounds, which ignore antisites, the host's other compounds and any that the guest would form. A relaxation volume is by how much the defect would swell the crystal at a fixed shape (which the bulk modulus also assumes), and directions are on the conventional cell's three axes.", "known_errors": "Against measurements, the main method's activation energies with equilibrium vacancies, taken at a pure element's chemical potential or midway between the two and not at these records' narrower limits, were 51% off on average (2.25 eV, and at worst 101% too high, for Mo in MoSi₂) for 10 cases in TiC, ZrC, NbC, NiAl, MoSi₂, TiSi₂, CoSi₂ and TiN, and 9 were too high. That misses our mark for the values. The other functionals erred alike. The cell's size and the search's limits explain a part. The rest, which wasn't tested, is probably that real samples are off stoichiometry, and diffuse by clusters of defects or along boundaries. So diffusion in a real film may be many decades faster. The barrier wasn't checked apart from the other terms. In tests, a final mesh 1.6 times as dense moved 9 barriers by 0.01 eV on average (0.4% of their size, and 0.03 eV at most), and 21 vacancies' formation energies by 0.03 eV on average (1.4% of their size, and 0.13 eV at most). Cells of twice the size moved 14 barriers by 0.09 eV on average (3.0% of their size, and 0.39 eV at most), and 12 vacancies' formation energies by 0.07 eV on average (2.3% of their size, and 0.29 eV at most). VASP in our DFT code's place moved 7 barriers by 0.01 eV on average (0.3% of their size, and 0.02 eV at most), and 4 vacancies' formation energies by 0.01 eV on average (0.3% of their size, and 0.02 eV at most). The search can miss a lower path or form. Of 53 routes that a test searched again, twice as hard and with other potentials, 4 ended with a saddle or a resting form over 0.1 eV lower, and 2 with one that much higher, by up to 23% of the barrier. Binding energies are less sure in proportion. The denser mesh moved 7 of them by 0.03 eV on average (9% of their size, and 0.06 eV at most), and the larger cells moved 10 by 0.04 eV (10%, and 0.14 eV at most).", "doubts": ["Some of these results are doubtful; see the notes after them."], "host": {"name": "MoP", "structure": "WC type", "space_group": "P-6m2 (187)", "r²SCAN lattice constants, Å": [3.236, 3.236, 3.181], "r²SCAN bulk modulus, GPa": 233, "supercell": "128 sites, at least 12.73 Å from their images", "formation energy, eV per atom": {"r²SCAN": -0.71, "PBEsol": -0.76, "RPBE": -0.63, "optB86b-vdW": -0.69}, "r²SCAN mean Bader charges, e": {"Mo": 0.81, "P": -0.81}, "r²SCAN chemical potentials, in eV from the pure elements'": {"Mo-rich": {"Mo": 0.0, "P": -1.41}, "P-rich": {"Mo": -1.41, "P": 0.0}}}, "values": {"migration barrier, eV": {"r²SCAN": 1.85, "PBEsol": 1.82, "RPBE": 1.71, "optB86b-vdW": 1.82}, "vacancy's formation energy, eV": {"against pure P": {"r²SCAN": 3.21, "PBEsol": 3.21, "RPBE": 2.8, "optB86b-vdW": 3.13}, "Mo-rich": {"r²SCAN": 1.79, "PBEsol": 1.69, "RPBE": 1.54, "optB86b-vdW": 1.76}, "P-rich": {"r²SCAN": 3.21, "PBEsol": 3.21, "RPBE": 2.8, "optB86b-vdW": 3.13}}, "activation energy with equilibrium vacancies, eV": {"Mo-rich": {"r²SCAN": 3.65, "PBEsol": 3.54, "RPBE": 3.27, "optB86b-vdW": 3.6}, "P-rich": {"r²SCAN": 5.07, "PBEsol": 5.06, "RPBE": 4.52, "optB86b-vdW": 4.97}}, "binding energy of the lowest pair, eV": {"r²SCAN": -0.01, "PBEsol": -0.04, "RPBE": -0.02, "optB86b-vdW": -0.02}, "activation energy at a fixed concentration of vacancies, eV": {"r²SCAN": 1.86, "PBEsol": 1.85, "RPBE": 1.72, "optB86b-vdW": 1.84}, "r²SCAN binding energy of a pair 5.6 Å apart, eV": -0.03, "the path's highest hop that moves the guest": {"in which": "the guest moves 3.0 Å", "its top over the lowest pair, eV": {"r²SCAN": 0.86, "PBEsol": 0.89, "RPBE": 0.82, "optB86b-vdW": 0.89}}, "directions": "That barrier is for travel within the (0 0 1) plane or any equivalent. A vacancy that goes further than 5.8 Å from the guest wasn't tried, and might open more directions at that barrier.", "migration barrier in all three dimensions (an upper bound), eV": {"r²SCAN": 3.39, "PBEsol": 3.72, "RPBE": 3.25, "optB86b-vdW": 3.48}, "agreement": "r²SCAN, PBEsol, RPBE and optB86b-vdW put the migration barrier from 1.71 to 1.85 eV, a spread of 8% of r²SCAN's value."}, "rates": {"about": "Each is log₁₀ of a rate in s⁻¹, as ν exp(−E/kT) with that functional's energy. ν is 9.9 THz, the frequency in a sine-shaped well of the limiting hop's r²SCAN height, length and mass. That leaves out the entropy and the number of equivalent hops, which can add two or more decades, and an error of 0.1 eV is 0.75 decades at 400 °C.", "one pair's passages over the highest saddle": {"100 °C": {"r²SCAN": -12.0, "PBEsol": -11.5, "RPBE": -10.1, "optB86b-vdW": -11.6}, "400 °C": {"r²SCAN": -0.9, "PBEsol": -0.6, "RPBE": 0.2, "optB86b-vdW": -0.6}, "800 °C": {"r²SCAN": 4.3, "PBEsol": 4.5, "RPBE": 5.0, "optB86b-vdW": 4.4}}}, "the lowest form, in r²SCAN": {"form": "The guest is on a site of P, 0.03 Å from its centre. Empty site: P (4.5 Å from the guest).", "guest's nearest atoms' distances, Å": {"Mo": [2.46, 2.49, 2.49, 2.5, 2.5, 2.51], "P": [3.11, 3.11, 3.17, 3.19]}, "guest's Bader charge, e": -0.39, "guest's Bader volume, Å³": 12.8, "guest's moment, μB": 0.0, "relaxation volume, Å³": -5.8, "atoms around the guest (x y z from it, Å)": "Mo 1.65 0.93 1.58; Mo -1.65 0.93 1.61; Mo 1.65 0.94 -1.62; Mo 0.00 -1.91 1.61; Mo -0.02 -1.91 -1.61; Mo -1.67 0.94 -1.62; P -0.01 -0.01 -3.11; P 0.04 0.00 3.11; P 1.57 2.75 0.01; P 3.19 -0.02 0.05; P -1.62 2.77 0.00; P 1.60 -2.79 0.00; P -1.62 -2.79 0.00; P -3.23 -0.01 0.00"}, "the highest saddle, in r²SCAN": {"on a hop in which": "an atom of P moves 1.69 Å", "that atom's nearest atoms' distances, Å": {"Mo": [2.29, 2.3, 2.37, 2.38, 2.93, 2.93], "P": [2.48]}, "guest's nearest atoms' distances, Å": {"Mo": [2.48, 2.48, 2.51, 2.51, 2.55, 2.55], "P": [3.07, 3.09, 3.09, 3.15]}, "guest's Bader charge, e": -0.42, "guest's Bader volume, Å³": 13.4, "guest's moment, μB": 0.0, "relaxation volume, Å³": -3.3, "atoms around the guest (x y z from it, Å)": "Mo 1.59 0.99 1.63; Mo 1.59 0.99 -1.63; Mo -0.12 -1.92 1.61; Mo -0.12 -1.92 -1.61; Mo -1.77 0.91 1.60; Mo -1.77 0.91 -1.60; P 1.36 2.75 0.00; P -0.09 -0.01 -3.09; P -0.09 -0.01 3.09; P 1.51 -2.77 0.00; P -1.77 2.75 0.00; P -1.73 -2.81 0.00; P -3.35 -0.03 0.00"}, "path": {"about": "Energies here are r²SCAN's with the quicker settings, over form A, which is the lowest with the final ones. These hops can be repeated without end, and each round advances the guest by 2.8 Å along [1 -1 0] on average.", "forms": {"A": {"energy, eV": 0.0, "form": "The guest is on a site of P, 0.03 Å from its centre. Empty site: P (4.5 Å from the guest)."}, "B": {"energy, eV": 0.03, "form": "The guest is on a site of P, 0.01 Å from its centre. Empty site: P (5.6 Å from the guest)."}, "C": {"energy, eV": 1.62, "form": "The guest is on a site of P, 0.11 Å from its centre. Empty or shared sites: P (3.1 Å from the guest), P (5.5 Å from the guest). An atom of P (3.8 Å from the guest) lies off the sites, 2.3 Å from an atom of P."}, "D": {"energy, eV": 0.08, "form": "The guest is on a site of P, 0.12 Å from its centre. Empty site: P (3.1 Å from the guest)."}, "E": {"energy, eV": 0.27, "form": "The guest is on a site of P, 0.17 Å from its centre. Empty or shared sites: P (3.4 Å from the guest), P (3.4 Å from the guest). An atom of P lies off the sites, 2.15 Å from the guest."}}, "hops": [{"from": "B", "to": "C", "in which": "an atom of P moves 1.71 Å", "top, eV": 1.84}, {"from": "C", "to": "D", "in which": "an atom of P moves 1.69 Å", "top, eV": 1.87}, {"from": "D", "to": "E", "in which": "an atom of P moves 1.73 Å", "top, eV": 1.02}, {"from": "E", "to": "D", "in which": "an atom of P moves 1.73 Å", "top, eV": 1.02}, {"from": "D", "to": "D", "in which": "the guest moves 3.0 Å", "top, eV": 0.88}, {"from": "D", "to": "C", "in which": "an atom of P moves 1.69 Å", "top, eV": 1.87}, {"from": "C", "to": "B", "in which": "an atom of P moves 1.71 Å", "top, eV": 1.84}]}, "notes_on_the_results": {"doubts": ["A host atom's hop limits the path, and atoms can take wrong sites well under its top. Cycles with two host atoms on wrong sites weren't tried, so the barrier is an upper bound."]}, "run_times": ["r²SCAN relaxation of the perfect supercell, in our DFT code (128 atoms): 72 s on 16 vCPUs (AMD EPYC).", "r²SCAN single points at the full cutoff, on the fine mesh with a search for lower electronic states, and on the coarse mesh, in our DFT code, 11 runs (127 to 128 atoms): 445 to 3,704 s each on 32 vCPUs (AMD EPYC, Intel Xeon).", "single points in PBEsol, RPBE, optB86b-vdW, in our DFT code, 4 runs (127 to 128 atoms): 241 to 3,643 s each on 8 vCPUs (AMD EPYC, Intel Xeon).", "relaxations of a reference crystal or molecule in each functional, in our DFT code, 8 runs (1 to 8 atoms): 6 to 78 s each on 8 vCPUs (AMD EPYC).", "a search for forms and paths with the learned potential PET-OMat-S 1.0, which only proposes structures (127 atoms): 833 s on 8 vCPUs (Intel Xeon).", "a stretch of the search for the lowest path, which is many r²SCAN relaxations and elastic bands, in our DFT code, 4 runs (127 atoms): 3 to 3,200 s each on 16 vCPUs (AMD EPYC, Intel Xeon).", "single points in HSE06, in our DFT code (127 atoms): 71 s on one H100.", "a search for single sites' forms with the learned potential PET-OMat-S 1.0, which only proposes structures, 2 runs (127 to 128 atoms): 59 to 295 s each on 4 vCPUs (AMD EPYC).", "r²SCAN relaxations of one site, in our DFT code, 2 runs (127 to 128 atoms): 143 to 222 s each on 8 vCPUs (AMD EPYC)."]}